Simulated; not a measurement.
{"fragment": "I", "formula": "I", "covered_by": "O*, 15 in the cell, or 13.0 a nm²", "face": "NiSi(111)", "about": "Part of a network of reactions for the thermal atomic layer deposition of NiSi on itself. The slab was cut from the crystal at rev-vdW-DF2's lattice (a = 5.156, b = 3.364, c = 5.600 Å), and is 8.2 Å thick, with its lowest 57% of atoms held and Ni and Si outermost. In rev-vdW-DF2 it had the lowest surface energy, by only 1 to 3%, of 39 endings of 9 low-index faces that aren't polar, each in its smallest cell, at chemical potentials midway between those of the film's equilibria with its two neighbouring solids. In rev-vdW-DF2's tests of this slab with Cl, CO and an adatom, a finer k-mesh than the energies' moved an energy of adsorption by up to 0.01 eV (0.8%), a wider cell (where the site was the same) by 0.009 eV (0.7%), and more held layers by 0.03 eV (2.3%), where the percentages are of those energies' mean size.", "method": "Plane-wave PAW DFT in our DFT code. rev-vdW-DF2 made the structures and vibrations, from starts that learned potentials proposed, and r²SCAN+rVV10, optB88-vdW and RPBE are single points on those structures. optB88-vdW is close kin to rev-vdW-DF2, so their agreement shows little. RPBE has no dispersion, so it binds large fragments too weakly, to the slab and to each other. A star marks what is adsorbed. Energies are electronic, with no zero-point energy unless they say so. PET-MAD ran with D3 dispersion. The slab is Ni42Si48, with its lowest 51 atoms held, in a cell of 1.16 nm² by 25 Å, with a dipole correction. Its k-mesh is 2×2 shifted for structures and 3×3 shifted for energies, which are extrapolated from a Gaussian smearing of 0.2 eV. Each energy had a search for lower electronic states. rev-vdW-DF2's also tested for a magnet, and the other methods have spin only where it found one. In a bond or a structure the slab's atoms are marked (s) and the layer's (l), and z is from the slab's highest atom under the layer alone. Atoms count as bonded within 1.22 times the sum of their covalent radii plus 0.1 Å, and hollows of different stacking aren't told apart. Wavenumbers are with the slab held still, so by the reduced mass the stretch of a bond to one of its atoms is too low, by up to about half where that atom is much the lighter. The layer is held still too, so the stretch of a heavy atom's bond to one of its light atoms can be several times too low. The layer's copies are spectators, and whatever the equation names is added to them. Every structure has that same count, which stay whole on the slab but are arranged anew, and its energy is taken against the layer alone, as its own search arranged it, which needn't be the lowest way. What is added can squeeze the spectators into the rest of a small cell, which can cost more than on a wide face at this coverage. Only a metal atom that is added, bare or in a complex, may bond to spectators, and not if one of its ligands is their like. Any other bond to one counts as another species, and so as another step. Whether such a layer would form, or last at a process's temperature, isn't tested here.", "the_layer_alone_in_rev-vdW-DF2": {"copies_by_their_bonds": {"O to 2 Si": 9, "O to 1 Ni and 2 Si": 3, "O to 2 Ni and 1 Si": 2, "O to 3 Si": 1}, "copies_under_a_slab_atom": 1, "it_rebuilds_the_face": "It moves atoms of the slab by up to about 1.6 Å."}, "known_errors": ["Against 9 binding energies of H, O and small molecules on Ru, Rh and Ir, derived from measurements, the mean absolute error was 0.33 eV (29% of the mean size) in rev-vdW-DF2, 0.49 (43%) in r²SCAN+rVV10, 0.33 (29%) in optB88-vdW and 0.29 (25%) in RPBE. In rev-vdW-DF2, all of them were too strong. RPBE's error is mostly that of NH₃ and two alkanes, which it binds too weakly or not at all. In rev-vdW-DF2, 7 differences between them of over 0.2 eV (0.61 on average) were 25% off, and 100% had the right sign. So rev-vdW-DF2 missed our pass mark (0.2 eV and 25%, with differences under 50% off and 85% right in sign). Trends between faces are barely tested. No measured case had a halogen, a precursor or a large ligand, or was on Mo or a compound.", "That check is of clean faces. Among spectators only two values were checked, water's binding among O on Ru and CO's barrier to burning among O on Rh (with 0.44 of a layer, against the measured 0.5), and the mean absolute error was 0.18 eV (20% of the mean size) in rev-vdW-DF2, 0.33 (37%) in r²SCAN+rVV10, 0.18 (21%) in optB88-vdW and 0.27 (30%) in RPBE. These are too few for a pass.", "A lower arrangement may exist. A fragment that is no step's reactant has seldom had such a start.", "Of 161 random states and tops on covered faces, a search twice as long from another seed found one lower by over 0.1 eV for 29 (18%), by 1.12 eV at most, and only a higher one for 25. It found one for 1 of the 2 that had none.", "In 14 random cases with no spin in the narrower cells, VASP's r²SCAN+rVV10 gave the saddles' heights over their two ends within 0.008 eV of this program's on average (1.0% of their mean size), and 0.04 eV at worst."], "search": "The learned potential PET-MAD relaxed 118 starts, and then 96 changes to the lowest. Some were set aside, as one of the slab's atoms left its site (20 starts); two spectators came within bonding distance (3 starts). Another learned potential relaxed the lowest again. DFT relaxed 2 of the proposed structures.", "reaction": "I(g) → I*", "its_energy_eV": {"covered": {"rev-vdW-DF2": -1.57, "r²SCAN+rVV10": -1.65, "optB88-vdW": -1.55, "RPBE": -0.75, "range": "0.90 eV, 65% of their mean size (0.10 eV without RPBE)", "signs": "agree"}, "clean": {"rev-vdW-DF2": -2.8, "r²SCAN+rVV10": -2.91, "optB88-vdW": -2.8, "RPBE": -2.33}}, "rise_from_the_clean_face_eV": {"rev-vdW-DF2": 1.23, "r²SCAN+rVV10": 1.26, "optB88-vdW": 1.25, "RPBE": 1.58, "range": "0.35 eV, 26% of their mean size (0.03 eV without RPBE)", "signs": "agree"}, "in_rev-vdW-DF2": {"bonded": "I to 1 Ni and 1 Si", "bonded_on_the_clean_face": "I to 1 Si", "bonds_to_the_slab_Å": {"I1–Si(s)": [2.61], "I1–Ni(s)": [2.68]}, "bader_charge_e": -0.2, "work_function_eV": {"the_layer_alone": 6.0, "with_it": 5.72}, "wavenumbers_cm-1": "58 76 131", "to_the_nearest_spectators_Å": ["I1–O(l) 3.18", "I1–O(l) 3.24", "I1–O(l) 3.29"], "structure_Å": "I1 0.00 0.00 1.08; Ni(s) -0.20 -0.21 -1.58; Si(s) -2.12 -0.48 -0.36; O(l) -2.83 1.19 0.24; O(l) 3.10 -0.37 0.24; O(l) -2.55 -1.96 0.40"}, "notes_on_the_results": {"doubts": ["I*, with the layer, moves an atom of the slab by about 1.85 Å, so it doesn't simply lie on the face as that was cut."]}, "run_times": ["a search for a fragment's layers with the learned potential PET-MAD (111 atoms): 2,216 s on 16 vCPUs (AMD EPYC).", "anneals by molecular dynamics, and relaxations with a learned potential, and not DFT (105 atoms): 117 s on one shared H100.", "relaxations with a learned potential, and not DFT, 2 runs (105 to 106 atoms): 2 s each on one shared H100.", "rev-vdW-DF2 relaxation of a slab in our DFT code, 5 runs (105 to 106 atoms): 101 to 158 s each on 16 vCPUs (AMD EPYC, Intel Xeon).", "rev-vdW-DF2 single point on a slab in our DFT code, with a search for lower electronic states, 6 runs (105 to 106 atoms): 29 to 595 s each on 16 vCPUs (AMD EPYC, Intel Xeon).", "a search for a fragment's poses with the learned potential PET-MAD (91 atoms): 94 s on 16 vCPUs (AMD EPYC).", "a search for a fragment's poses among spectators with the learned potential PET-MAD (106 atoms): 1,792 s on 16 vCPUs (Intel Xeon).", "r²SCAN+rVV10 single point on a slab in our DFT code, with a search for lower electronic states, 3 runs (105 to 106 atoms): 152 to 299 s each on 16 vCPUs (AMD EPYC, Intel Xeon).", "optB88-vdW single point on a slab in our DFT code, with a search for lower electronic states, 3 runs (105 to 106 atoms): 48 to 132 s each on 16 vCPUs (AMD EPYC, Intel Xeon).", "RPBE single point on a slab in our DFT code, with a search for lower electronic states, 3 runs (105 to 106 atoms): 43 to 126 s each on 16 vCPUs (AMD EPYC, Intel Xeon).", "rev-vdW-DF2 force constants of an adsorbate by finite differences in our DFT code (106 atoms): 171 s on 16 vCPUs (Intel Xeon)."]}